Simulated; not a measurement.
{"formula": "YBiO4", "space_group": "P2/c", "property": "point defect", "of": {"defect": "Cr on Bi's site"}, "method": {"name": "HSE06 supercell at one k-point, with the atoms held where r²SCAN left them after a search in PBEsol, and corrected for its size", "program": "VASP 6.6.1, with our DFT code for the band gap and the permittivities, and pydefect 0.10.1 for the correction", "known_error": "Twelve levels of V to Ni in five semiconductors, none an oxide or halide, lay 0.2 eV too near the valence band on average and up to 0.75."}, "notes": ["Charges from +1 to −1 were calculated, in a supercell of 72 atoms whose images lie 9.6 Å apart. There, at one mean-value k-point, away from Γ, VASP relaxed 15 defect structures with PBEsol, and then, with r²SCAN, the best at each charge that the defect held. A relaxation stops, often at its first step in the second functional, once it is predicted to gain under 4 meV more in the first or 8 meV in the second, and that gain is counted. One that runs out of steps may have up to 50 meV left. The size correction (after Kumagai and Oba) uses a static permittivity of 18 to 32 by axis.", "Where Cr has a partly filled d or f shell, its levels are less sure, since its structures and spins come from semilocal functionals, and a hybrid too can misplace such a shell.", "Only the nearest neighbours are listed, so longer bonds may be left out.", "The remaining notes are on the crystal's structure and ground state.", "The gap in r²SCAN is typically 20 to 30% too narrow, by our tests."], "structure": {"cell": {"a": 5.251, "b": 5.509, "c": 5.469, "beta": 94.39}, "sites": [["Y", "2e", 0, 0.2341, 0.25], ["Bi", "2f", 0.5, 0.7147, 0.25], ["O", "4g", 0.2442, 0.0593, 0.5709], ["O", "4g", 0.2529, 0.4508, 0.9779]], "relaxed_in": "r²SCAN", "starting_structure": "a calculated one, made by putting other elements into a structure from the Materials Project or the Crystallography Open Database and relaxing it with the learned potential PET-OMat"}, "values": {"host_band_gap_eV": 2.16, "stable_charges": [1, 0], "further_charges_may_be_stable": true, "transition_levels": [{"charges": "+1/0", "above_valence_band_eV": 1.87, "below_conduction_band_eV": 0.29}]}, "ground_state": {"method": "r²SCAN", "program": "our DFT code", "energy_above_hull_meV_per_atom": 0, "magnetic_order": "none"}, "notes_on_the_results": {"notes": ["VASP then ran HSE06 on two of the defect's structures and on the perfect cell, with the atoms held. Those are the states that were stable in r²SCAN or might become so, with any other spin that lay lowest in PBEsol but that neither of the two could hold, and the hybrid hasn't tested any other charge. The valence-band top is the perfect cell's highest level, moved by r²SCAN's step from its k-point to the true top, and the gap of 2.2 eV is HSE06's by our DFT code. These values leave out spin–orbit coupling, which widens the ground state's gap by 0.03 eV.", "As the Fermi level rises through the gap, the defect's charge goes from +1 to 0. (+1/0) lies 1.87 eV above the valence-band top and 0.29 eV below the conduction-band bottom. No negative state was found to be stable in the gap (but no starting structure put a second electron into the first one's distortion).", "Counting from the valence-band top, the study from r²SCAN's energies, in the same gap, has (+1/0) at 2.11 eV. That study's energy at a charge of 0 isn't plain r²SCAN's, whose self-interaction tends to spread a carrier. The trapped electron's energy is taken from its orbital, as calculated in the same structure without that carrier.", "At a charge of +1, it has 4 O at 1.64 to 1.70 Å, where Bi had 6 O at 2.03 to 2.39 Å (of which 2 O are now 2.66 Å away). At a charge of 0, with one unpaired electron and 92% of the atoms' spin on one Cr, it has 4 O at 1.70 to 1.77 Å, where Bi had 6 O at 2.03 to 2.39 Å (of which 2 O are now 2.64 to 2.68 Å away)."]}, "run_times": {"this_property": ["Our DFT code, r²SCAN single point (12 atoms, 60 k-points): 5 s on 4 vCPUs (Intel Xeon 6975P-C).", "Our DFT code, HSE06 single point with band energies (12 atoms, 90 k-points, bands at 1 k-point): 70 s on 16 vCPUs (AMD EPYC).", "Our DFT code, r²SCAN single point with band energies (12 atoms, 126 k-points, bands at 4 k-points): 10 s on 4 vCPUs (AMD EPYC).", "Our DFT code, r²SCAN DFPT Γ-point phonons, permittivity and Born charges with their ground state (12 atoms, 150 k-points, further k-points of its own for the field's response): 2.1 min on 16 vCPUs (AMD EPYC).", "pydefect, finite-size charge corrections, 21 runs: 2 to 5 s each on 4 vCPUs, summing to 60 s.", "Its runs, timed or not, include those on the perfect crystal, and the semilocal search for the defect's structures."]}}